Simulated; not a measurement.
{"material": "amorphous Zr₅₁B₂₀Si₁₅P₁₄", "nominal_atomic_percent": {"B": 20.0, "P": 14.0, "Si": 15.0, "Zr": 51.0}, "how_its_cells_were_made": "The learned potential PET-MAD-S 1.6 cooled 6 melts of about 100 atoms (starting temperature 3800 to 4200 K) at 100 to 110 K/ps, with its pressure corrected to DFT's, to 45% of their starting temperature, and then to 300 K in a few ps. VASP, in r²SCAN at one k-point, without spin, then relaxed each glass's atoms and volume at 0 K. So fast a quench leaves more disorder than a real glass has, and the composition may really crystallise or unmix.", "cell": "Number 3 of 6. One cell's values scatter about the glass's.", "atoms_in_the_cell": {"B": 20, "P": 14, "Si": 15, "Zr": 51}, "structure": {"method": "A learned potential's quench, relaxed in r²SCAN by VASP.", "cubic_cell_side_angstrom": 11.909, "positions_angstrom": {"B": [[11.84, 11.19, 11.3], [10.06, 1.59, 10.74], [3.75, 4.77, 7.7], [6.35, 1.05, 2.36], [2.99, 1.48, 10.58], [1.62, 0.79, 4.36], [3.16, 10.48, 7.82], [10.85, 3.37, 2.81], [3.67, 3.52, 6.63], [4.77, 9.84, 8.15], [1.12, 0.73, 2.69], [7.72, 9.38, 1.22], [11.34, 0.01, 6.89], [7.29, 10.69, 0.04], [5.21, 6.96, 6.47], [5.34, 6.88, 4.77], [8.76, 1.36, 9.68], [7.79, 0.41, 2.88], [11.56, 0.82, 10.64], [9.43, 0.47, 2.53]], "P": [[7.72, 6.5, 10.81], [7.68, 5.21, 4.21], [1.71, 2.37, 1.42], [5.93, 0.86, 7.5], [10.05, 8.16, 2.79], [10.29, 7.27, 6.79], [8.3, 9.62, 8.46], [2.69, 5.44, 2.29], [4.37, 3.12, 4.91], [7.69, 5.45, 8.24], [2.1, 8.34, 4.52], [10.6, 10.72, 5.52], [6.33, 8.74, 4.41], [4.58, 11.31, 4.57]], "Si": [[9.74, 4.03, 1.2], [11.69, 6.05, 10.71], [0.3, 5.55, 5.41], [4.08, 10.08, 0.95], [0.83, 1.43, 6.28], [6.21, 2.9, 10.89], [11.31, 4.47, 8.9], [1.97, 9.1, 0.83], [8.97, 10.92, 1.21], [2.76, 4.81, 9.55], [5.87, 2.72, 1.53], [8.78, 2.39, 5.93], [3.89, 0.03, 9.34], [1.59, 9.21, 8.32], [5.0, 6.2, 0.81]], "Zr": [[0.97, 2.86, 10.56], [5.94, 4.71, 6.35], [9.79, 4.71, 6.72], [4.04, 7.83, 2.71], [6.43, 1.24, 4.92], [11.49, 8.35, 4.9], [3.43, 1.0, 6.26], [6.51, 10.43, 6.38], [7.81, 7.3, 6.0], [8.71, 10.2, 3.85], [6.19, 8.49, 11.7], [0.62, 6.71, 8.01], [8.01, 1.35, 0.31], [1.33, 10.64, 5.94], [6.29, 7.95, 8.52], [3.81, 1.43, 2.89], [6.62, 11.35, 9.6], [9.13, 4.08, 10.39], [10.9, 1.12, 4.36], [4.25, 2.58, 8.9], [10.7, 1.91, 8.3], [4.12, 9.01, 5.92], [5.01, 0.51, 0.01], [5.17, 4.8, 3.16], [7.26, 4.82, 0.84], [6.1, 10.6, 2.52], [11.09, 1.57, 1.08], [10.17, 5.57, 3.47], [2.47, 10.59, 3.17], [1.22, 3.29, 3.85], [3.53, 7.14, 8.33], [0.27, 8.88, 10.71], [9.67, 11.02, 10.51], [11.48, 10.45, 1.82], [1.21, 11.86, 8.93], [9.57, 7.21, 9.2], [8.47, 2.76, 3.17], [9.73, 6.95, 0.52], [3.56, 9.56, 10.25], [0.42, 4.65, 1.11], [5.5, 5.3, 9.96], [1.97, 0.02, 0.23], [10.88, 9.59, 7.82], [7.43, 2.75, 8.3], [0.78, 7.35, 2.41], [3.12, 5.88, 5.36], [3.71, 3.59, 0.17], [8.79, 11.9, 7.2], [7.29, 7.38, 2.58], [1.4, 3.8, 7.31], [2.55, 6.61, 11.56]]}}, "density": {"method": "The volume that VASP's r²SCAN gave after the learned potential's quench.", "known_error": "Against 31 measured amorphous metals it was 3% high on average, and its root-mean-square error in a change was 9%.", "g_per_cm3": 5.63}, "resistivity": {"method": "Calculated by the Kubo–Greenwood formula, in r²SCAN without spin, by our plane-wave PAW DFT code, at 500 eV on a shifted 3×3×3 mesh. The formula's delta function is broadened to a half-width of 0.1 eV at 1/e of its height. The conductivity is averaged over the axes. The structure is VASP's relaxed one, with no thermal motion, so the temperature enters only by the Fermi function. Spin–orbit coupling, localisation beyond the cell, and a real sample's impurities, voids and surfaces are left out.", "known_error": "It narrowly missed our bar on 93 measured amorphous metals with under 40% of Mn, Fe and Co. It was about 10% low on average, and the root-mean-square error of the logarithm was 26% (32% among films), against 53% for one constant. By a split made afterwards, the 71 that are based on transition metals give 21% against 28%, with 83% of clearly different pairs in the right order, where our bar is 85%. All ten that measure over 300 µΩ cm came out at 0.4 to 0.7 of that. Only one of the 93 held nitrogen, and none was a boride or phosphide of an early transition metal.", "cautions": ["Some of these results are doubtful; see the notes after them."], "at_300_k_microohm_cm": 232.0, "at_other_broadenings_microohm_cm": {"0.05 eV": 260.0, "0.2 eV": 218.0, "0.4 eV": 211.0}, "notes_on_the_results": {"cautions": ["In this cell, the program found no broadening at which the conductivity is level at 300 K.", "The ten checked alloys that were calculated at over 200 µΩ cm came out at 0.5 to 1.4 of their measured values, and mostly too low."]}}, "density_of_states": {"method": "Our sums over the same levels, in r²SCAN without spin, by our plane-wave PAW DFT code, each broadened by exp(−x²/s²) with s = 0.15 eV, and counting both spins.", "known_error": "It wasn't checked against measurements. A measured Sommerfeld coefficient is larger than the bare one, by the electrons' coupling to vibrations and spins.", "at_the_fermi_level_per_ev_and_atom": 0.47}, "run_times": ["r²SCAN ground state and Kubo–Greenwood sums in our DFT code (100 atoms): 138 s on 16 vCPUs (AMD EPYC)."]}